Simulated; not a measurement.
{"formula": "Cu2SiS3", "space_group": "Cc", "property": "surface energy and band edges", "of": {"face": "(2 0 1)", "terminations": ["S, with Si (out of SiS) at 0.41 Å, S (out of CuS) at 0.83 Å and Cu at 1.21 Å beneath it as cut", "Cu (out of CuS), with S (out of SiS) at 0.39 Å, Cu at 1.10 Å, CuS at 1.50 Å and SiS at 1.91 Å beneath it as cut"]}, "method": {"name": "r²SCAN on a slab, with HSE06 for the band edges that are marked so", "program": "dft", "known_error": "In our tests on ten faces, ionisation energies were on average 0.4 eV off in HSE06 and 0.8 in r²SCAN, and up to 1.1 and 1.7 too low (MgO), and seven faces' affinities 0.3 and 0.4 eV off on average, and up to 0.9 and 1.2; the surface energy is untested."}, "notes": ["The cut isn't flat, but goes round some atoms.", "The cut breaks 11.6 Cu–S (2.26 to 2.33 Å) and 1.5 Si–S (2.28 Å) bonds per nm², for the two new faces together.", "The slab's two sides differ, so its energy and stress are their means, and any pair of numbers is in the order of the terminations.", "The slab is bare and stoichiometric. A learned potential (PET-OMat) chose its cut and starting positions, from which r²SCAN relaxed it, with its middle held. A reconstruction may have been missed.", "The remaining notes are on the crystal's structure and ground state.", "A crystal with this formula and space group has been made, but this one began from another, predicted structure, and needn't have the same arrangement of atoms.", "r²SCAN puts Cu's and Ag's filled d levels too high, so such a compound's gap is typically 0.6 to 1.1 eV too narrow, and can close."], "caution": "Some of these results are doubtful; see the notes after them.", "structure": {"cell": {"a": 10.975, "b": 6.319, "c": 7.01, "beta": 120.54}, "sites": [["Cu", "4a", 0, 0.0807, 0], ["Cu", "4a", 0.1671, 0.4139, 0.5263], ["Si", "4a", 0.3163, 0.0831, 0.9914], ["S", "4a", 0.1274, 0.0865, 0.3744], ["S", "4a", 0.2924, 0.4044, 0.9005], ["S", "4a", 0.4456, 0.0746, 0.3682]], "relaxed_in": "r²SCAN", "starting_structure": "a calculated one from the Alexandria database", "slab": {"atoms": 72, "thickness_A": 18.3, "surface_cell": {"a": 6.32, "b": 11.33, "gamma": 106.2}}}, "values": {"mean_surface_energy_J_per_m2": 0.46, "ionisation_energy_eV": [5.18, 4.96], "electron_affinity_eV": [4.2, 3.98], "ionisation_energy_hse06_eV": [5.79, 5.56], "electron_affinity_hse06_eV": [4.04, 3.8], "mean_tensile_surface_stress_averaged_over_directions_N_per_m": -0.2, "outer_atoms_move_out_from_slab_middle_A": [{"S": -0.1}, {"Cu": -0.64}]}, "ground_state": {"method": "r²SCAN", "program": "dft", "energy_above_hull_meV_per_atom": 22, "magnetic_order": "none"}, "notes_on_the_results": {"notes": ["Relaxing forms new Si–S bonds of 2.34 Å in place of severed ones.", "It moves Si atoms by up to 1.2 Å, so the values are of a face that has rearranged, and may no longer end as it was cut.", "The remaining notes are on the crystal's structure and ground state.", "Another structure of this formula, one from the Materials Project in space group Cc too but with its atoms arranged differently, lies 16 meV per atom below the crystal."]}, "run_times": {"this_property": ["The learned potential PET-OMat, first guess at the structure, which DFT may not use (12 atoms): 10 s on 4 vCPUs (AMD EPYC).", "The learned potential PET-OMat, screening and relaxations of candidate slabs, 6 runs (at most 128 atoms): from 64 s (1 face) to 5.9 min (15 faces) on 16 vCPUs, summing to 15 min.", "r²SCAN single point, 25 runs: from 27 s (48 atoms, 6 k-points, cell with vacuum) to 7.8 min (60 atoms, 54 k-points, cell with vacuum) on 16 vCPUs, summing to 44 min.", "r²SCAN single point, 6 runs (12 atoms): from 23 s (140 k-points) to 40 s (180 k-points) on 4 vCPUs, summing to 3.4 min.", "r²SCAN relaxation in a fixed cell, 2 runs (8 k-points, cell with vacuum): 1.9 min (72 atoms, 5 steps) and 2.2 min (48 atoms, 12 steps) on 16 vCPUs.", "r²SCAN single point with band energies (72 atoms, 15 k-points, bands at 17 k-points, cell with vacuum): 3.9 min on 16 vCPUs (Intel Xeon).", "r²SCAN single point with band energies, 2 runs (12 atoms, bands at 1 k-point): 16 s (75 k-points) and 19 s (100 k-points) on 4 vCPUs (Intel Xeon).", "HSE06 single point with band energies (12 atoms, 75 k-points, bands at 2 k-points): 45 s on 16 vCPUs (Intel Xeon).", "HSE06 single point (48 atoms, 6 k-points, cell with vacuum): 3.2 min on 16 vCPUs (Intel Xeon).", "Together these used 19 vCPU-hours.", "These runs were for 9 cuts of its faces together."]}}